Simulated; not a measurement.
{"formula": "Ba2NiWO6", "space_group": "Fm-3m", "property": "relaxed structure and ground state", "method": {"name": "PBE0", "program": "dft", "in_general": "The crystal is relaxed with density functional theory in a plane-wave PAW code, using PBE0, a hybrid functional with a quarter of exact exchange, with spin. DFT starts from a learned potential's guess (PET-MAD or PET-OMat) where that lies near the starting structure, and from the starting structure too where the guess goes far. A few collinear magnetic orders are tried wherever a moment survives, and the relaxation keeps the starting symmetry unless such an order lowers it. All this is at 0 K, for perfectly ordered crystals, without zero-point energy, spin–orbit coupling, a Hubbard U or long-range dispersion forces. Here r²SCAN relaxes each crystal first and searches its magnetic orders. PBE0 then relaxes it again on a coarser k-mesh, and its energy is corrected to the usual mesh by the change that r²SCAN shows between the two. In HSE06, where we tested it, that leaves an error of about 2 meV per atom in an insulator, and up to 20 in a metal. Where both functionals give a crystal no moments and a gap of over 0.15 eV, and r²SCAN shows that the coarser mesh displaces its structure, that is corrected in the same way.", "caveats": ["Elemental Ni's magnetic order and energy are in doubt, since its d orbitals have several states. In our tests in HSE06, a ferromagnet of lower symmetry lay 0.05 eV per atom below the cubic one that was compared."]}, "notes": ["Elemental Ni's magnetic order and energy are in doubt, since its d orbitals have several states. In our tests in HSE06, a ferromagnet of lower symmetry lay 0.05 eV per atom below the cubic one that was compared."], "structure": {"cell": {"a": 8.065}, "sites": [["Ba", "8c", 0.25, 0.25, 0.25], ["Ni", "4a", 0, 0, 0], ["W", "4b", 0.5, 0.5, 0.5], ["O", "24e", 0.2621, 0, 0]], "relaxed_in": "PBE0", "starting_structure": "a measured one from the Crystallography Open Database", "before_relaxation": {"space_group": "Fm-3m", "cell": {"a": 8.064}, "sites": [["Ba", "8c", 0.25, 0.25, 0.25], ["Ni", "4a", 0, 0, 0], ["W", "4b", 0.5, 0.5, 0.5], ["O", "24e", 0.253, 0, 0]]}}, "values": {"volume_Å3_per_atom": 13.12, "density_g_per_cm3": 7.76, "formation_energy_eV_per_atom": -2.53, "band_gap_eV": 5.39, "least_direct_gap_eV": 5.49, "magnetic_order": "antiferromagnetic", "net_spin_moment_μB_per_formula_unit": 0.0, "largest_atomic_spin_moment_μB": 1.75}, "measured": ["Measured at an unlisted temperature: a = 8.064 Å (Nomura and Kawakubo, Journal of the Physical Society of Japan 17, 1771, 1962; COD 1541639). The relaxed volume is the same. In the measured cell, the relaxed fractional coordinates put every atom within 0.08 Å of its measured place. One W atom's 6 nearest O in the measured crystal lie at a mean of 1.99 Å, and in the relaxed one the same atoms lie at a mean of 1.92 Å. One Ni atom's 6 nearest O in the measured crystal lie at a mean of 2.04 Å, and in the relaxed one the same atoms lie at a mean of 2.11 Å. Either the calculation or the measurement may be at fault, since published coordinates are often much less sure than the cell."], "notes_on_the_results": {"notes": ["Relaxed Ba₂NiWO₆: space group Fm-3m, 10 atoms in the primitive cell, 13.12 Å³ per atom, 7.76 g/cm³", "Neighbours: Ba has 12 O at 2.85 Å [BaO₁₂ cuboctahedron]. Ni has 6 O at 2.11 Å [NiO₆ octahedron]. W has 6 O at 1.92 Å [WO₆ octahedron]. O has 1 W at 1.92 Å, 1 Ni at 2.11 Å (W–O–Ni 180°) and 4 Ba at 2.85 Å. The shortest Ba–Ni distance is 3.49 Å and Ba–W 3.49 Å.", "Formation energy: −2.530 eV per atom, from bcc Ba (space group Im-3m), fcc Ni (space group Fm-3m, antiferromagnetic in the lowest state that our search found in PBE0, unlike the real metal), bcc W (space group Im-3m) and O₂ molecules.", "Magnetism: antiferromagnetic, with no net moment. Spins are opposed in half of the Ni–Ni pairs at 5.70 Å and in all at 8.07 Å. The spins form alternating (111) layers, 4.7 Å apart. The moments within atomic spheres, whose radii are about 0.4 of each atom's shortest bond and so grow with it, are Ni ±1.75, O ±0.03 μB. r²SCAN searched the magnetic orders from four collinear starts, and its best with opposed spins was then relaxed in PBE0, as were parallel spins. In PBE0 it lies 21 meV per Ni below them. The hybrid's coarser k-mesh shifts r²SCAN's own difference between the two by 24 meV per Ni, and may shift the hybrid's by much of that. So that difference isn't given as the energy between orders. In r²SCAN itself, the best order with opposed spins lies 21 meV per Ni below parallel spins.", "r²SCAN had relaxed the crystal to 13.14 Å³ per atom.", "Band gap (PBE0): 5.39 eV, indirect. The least direct gap is 5.49 eV. That is in the zone of the magnetic cell, which is twice as large as the crystal's primitive cell and folds its bands. On this structure r²SCAN's gap is 3.02 eV, and its least direct gap is 3.05 eV."]}, "run_times": {"this_calculation": ["r²SCAN single point, 10 runs: from 4 s (10 atoms, 4×4×4 k-mesh, light settings) to 19 s (10 atoms, 8×8×8 k-mesh, spin-polarised) on 4 vCPUs, summing to 96 s.", "r²SCAN single point, 2 runs (20 atoms, spin-polarised): 21 s (256 k-points) and 25 s (196 k-points) on 16 vCPUs.", "r²SCAN relaxation (10 atoms, 4×4×4 k-mesh, spin-polarised, 5 steps): 16 s on 4 vCPUs (Intel Xeon).", "PBE0 single point, 2 runs (spin-polarised): 11 s (10 atoms, 32 k-points) and 18 s (20 atoms, 16 k-points) on 16 vCPUs (AMD EPYC).", "PBEsol+U single point, 2 runs (spin-polarised): 7 s (10 atoms, 3×3×3 k-mesh) and 10 s (20 atoms, 16 k-points) on 4 vCPUs (Intel Xeon).", "PBE0 single point, 2 runs (spin-polarised): 16 s (10 atoms, 32 k-points) and 54 s (20 atoms, 16 k-points) on 16 vCPUs (AMD EPYC).", "PBE0 relaxation, 2 runs (spin-polarised): 21 s (10 atoms, 32 k-points, 4 steps) and 64 s (20 atoms, 16 k-points, 5 steps) on 16 vCPUs (AMD EPYC).", "r²SCAN single point with band energies, 3 runs (20 atoms, 196 k-points, spin-polarised): from 9 s (bands at 11 k-points) to 15 s (bands at 47 k-points) on 16 vCPUs (AMD EPYC), summing to 38 s.", "PBE0 single point with band energies (20 atoms, 25 k-points, bands at 4 k-points, spin-polarised): 40 s on 16 vCPUs (AMD EPYC).", "Together these used 91 vCPU-minutes."]}}